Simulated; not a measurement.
{"formula": "SiC", "space_group": "F-43m", "property": "a dopant's or impurity's charge states, levels and formation energy", "of": {"defect": "Ir on C's site"}, "series": ["Guests on C's site in SiC (F-43m)", "Ir on C's site in different crystals"], "results": {"r²SCAN": {"method": {"name": "r²SCAN supercell at one k-point, searched from several starting structures in PBEsol, corrected for its size, and set against HSE06's band edges, with the energies of the states that are stable or nearly so from a larger supercell of 144 atoms", "program": "VASP 6.6.1 for the supercells and the alignment of the band edges, and our DFT code for the host's permittivities, gap in HSE06 and competing phases, with our own scripts for the search, the relaxations and the size correction", "known_error": "As it's run here, against 33 measured levels of 4d and 5d metals on a site (21 in Si or Ge), this method was 0.18 eV off on average, or 14% of the gap (35% at worst), and mostly too high, where guessing mid-gap is 26% off. Any that it didn't find in the gap (5) count as at its edge. That passed our mark. The tests of the method as it's run here weren't blind: the calculation, and our rules for which values count, were refined after results on those cases had been seen, though nothing was fitted to them. Formation energies were checked only for 8 interstitial 3d metals in Si, and were 0.43 eV (16%) from measured ones on average, and mostly too low.", "formation_energies": "They are VASP's, all lowered by 0.09 eV, which is our DFT code's difference from it on single points at a charge of +1, each with its own elements. That is because VASP's PAW files here are lighter."}, "values": {"host_band_gap_in_HSE06_eV": 2.23, "stable_charges": [1, 0], "transition_levels": [{"charges": "+1/0", "rests_on": "a hydrogen-like model with r²SCAN's band mass", "above_valence_band_eV": 2.19, "below_conduction_band_eV": 0.04, "kind": "shallow donor"}], "formation_energy_with_fermi_level_at_valence_band_top_eV": {"+1": 3.02, "0": 5.2, "-1": 7.94}, "formation_energy_with_fermi_level_in_mid_gap_eV": 4.13, "growth_for_these_energies": {"favours_the_defect": "most", "chemical_potentials_from_elements_at_0_K_eV": {"Ir": -0.87, "C": 0.0}, "in_equilibrium_with": ["elemental C", "solid Ir₄Si₅ from the Materials Project"]}}, "bader_charges": {"method": "Bader's partition of r²SCAN's density in our DFT code, on VASP's structures and spins, in units of e. They are usually much smaller than formal charges.", "by_the_cell's_charge": {"+1": {"guest": -2.27, "atom_that_it_replaces": -2.89, "nearest_neighbours": [{"element": "Si", "count": 4, "mean_charge": 2.8, "in_the_perfect_crystal": 2.89}]}}}, "second_code": {"method": "Our DFT code repeated the stable states in r²SCAN as single points on VASP's structures and spins, with its own PAW files and its own energies of the elements. It then searched each for a lower electronic state, with the spin free and the atoms held. The structures, the band edges, any change in a larger supercell and any hydrogen-like estimate are taken from the first calculation, so those aren't checked.", "formation_energy_from_the_elements_in_mid_gap": {"VASP_eV": 3.35, "dft_eV": 3.26, "difference_as_percent": -2.7}, "search_by_charge": {"+1": "It found no state more than 0.05 eV lower."}}}, "HSE06": {"method": {"name": "HSE06 supercell at one k-point, with the atoms relaxed from where r²SCAN left them after a search in PBEsol, and corrected for its size, with r²SCAN's changes of energy in a larger supercell of 144 atoms", "program": "Our DFT code, after the semilocal runs in VASP 6.6.1, with our own scripts for the search, the relaxations and the size correction", "known_error": "As it's run here, against 33 measured levels of 4d and 5d metals on a site (21 in Si or Ge), this method was 0.12 eV off on average, or 10% of the gap (32% at worst), and mostly too high, where guessing mid-gap is 26% off. Any that it didn't find in the gap (6) count as at its edge. That passed our mark. The tests of the method as it's run here weren't blind: the calculation, and our rules for which values count, were refined after results on those cases had been seen, though nothing was fitted to them."}, "values": {"host_band_gap_eV": 2.23, "stable_charges": [1, 0], "transition_levels": [{"charges": "+1/0", "rests_on": "a hydrogen-like model with r²SCAN's band mass", "above_valence_band_eV": 2.19, "below_conduction_band_eV": 0.04, "kind": "shallow donor"}]}}, "DD-RSH-CAM": {"method": {"name": "DD-RSH-CAM supercell at one k-point, with the atoms relaxed from where r²SCAN left them after a search in PBEsol, and corrected for its size, with r²SCAN's changes of energy in a larger supercell of 144 atoms", "program": "Our DFT code, after the semilocal runs in VASP 6.6.1, with our own scripts for the search, the relaxations and the size correction", "known_error": "As it's run here, against 31 measured levels of 4d and 5d metals on a site (21 in Si or Ge), this method was 0.17 eV off on average, or 13% of the gap (32% at worst), and mostly too high, where guessing mid-gap is 25% off. Any that it didn't find in the gap (6) count as at its edge. That passed our mark. It gave no value for 2 more. The tests of the method as it's run here weren't blind: the calculation, and our rules for which values count, were refined after results on those cases had been seen, though nothing was fitted to them."}, "values": {"host_band_gap_eV": 2.44, "stable_charges": [1, 0], "transition_levels": [{"charges": "+1/0", "rests_on": "a hydrogen-like model with r²SCAN's band mass", "above_valence_band_eV": 2.4, "below_conduction_band_eV": 0.04, "kind": "shallow donor"}]}}}, "agreement": "The functionals r²SCAN, HSE06 and DD-RSH-CAM agree that this defect can turn positive (a donor level), and that it is stable at a charge of +1 and 0. A level counts here however deep it is, and needn't dope the crystal. The one level that can be compared is (+1/0): r²SCAN, HSE06 and DD-RSH-CAM make it shallow by the same hydrogen-like model, and differ by under 1% of the gap. These results aren't independent: the hybrids start from r²SCAN's structures and spins, or from each other's, and try no other charge, and r²SCAN takes HSE06's band edges.", "formation_energy_from_the_elements_in_mid_gap": {"about": "The guest comes from its element at 0 K, and any atom that it replaces returns to its own, so no compound limits their chemical potentials. The Fermi level is in the middle of HSE06's gap, and each method has its own lowest charge there. The elements have r²SCAN's structures and magnetic orders in each method, but for weak moments and moves worth under 0.05 eV, and any change that r²SCAN found in a larger supercell is added in each. Unless it's noted otherwise, the r²SCAN and rev-vdW-DF2 values are VASP's, shifted by our DFT code's difference from it on single points in r²SCAN. The HSE06 value comes from the same code and supercells as its levels, with no dispersion forces. The rev-vdW-DF2 value comes from single points in VASP on r²SCAN's structures and spins, at each charge within 0.5 eV of the lowest in r²SCAN. HSE06's and rev-vdW-DF2's formation energies haven't been checked against measurements. HSE06's value rests on elemental Ir, and a hybrid is poorly suited to a metal with partly filled d bands.", "r²SCAN": {"program": "VASP, shifted towards our DFT code", "charge": 1, "energy_eV": 3.26}, "HSE06": {"program": "our DFT code", "charge": 1, "energy_eV": 3.24, "by_charge_with_fermi_level_at_valence_band_top_eV": {"+1": 2.13}}, "rev-vdW-DF2": {"program": "VASP, shifted towards our DFT code", "charge": 1, "energy_eV": 3.41}, "agreement": {"on_the_sign": "they agree", "spread_eV": 0.17, "spread_as_percent_of_the_mean_size": 5}}, "explaining_quantities": {"about": "These are for the first supercell, and the charges that came out stable, except those whose energy is only an estimate. Each functional relaxes from the last one's structure, and stops once it's predicted to gain under 8 meV more (16 in r²SCAN, after its first step), so distances may be a few hundredths of an Å off its own minimum, or still the last one's. One k-point can split bonds that should be equal, by as much as 6% for a soft centre in a narrow gap, and so a splitting of that size doesn't show a real distortion. A guest's move off its site may be false too. Orbitals are Kohn–Sham ones at the supercell's one k-point, which misses the band edges, and count from that functional's own valence-band top with no correction for the cell's charge, so they aren't transition levels. The nearest atoms needn't all be bonded.", "host_band_edges_on_r²SCAN's_structure_with_the_mean_potentials_aligned": {"r²SCAN": {"valence_band_top_eV": 0.0, "conduction_band_bottom_eV": 1.72}, "HSE06": {"valence_band_top_eV": -0.49, "conduction_band_bottom_eV": 1.74}}, "host_static_permittivity_in_r²SCAN_principal_values": [9.9, 9.9, 9.9], "r²SCAN": {"moments_and_shares": "within VASP's atomic spheres", "nearest_atoms_of_the_replaced_atom_Å": {"Si": [1.89, 1.89, 1.89, 1.89]}, "by_charge": {"+1": {"nearest_atoms_Å": {"Si": [2.18, 2.18, 2.18, 2.18]}, "guest_off_its_site_Å": 0.0, "largest_move_of_a_host_atom_Å": 0.3, "the_cell's_moment_μB": 0, "highest_filled_orbital": {"eV": -0.28, "percent_on_the_guest": 3}, "lowest_empty_orbital": {"eV": 2.25, "percent_on_the_guest": 24}}}}, "HSE06": {"moments_and_shares": "Hirshfeld's and Voronoi's, in our DFT code", "nearest_atoms_of_the_replaced_atom_Å": {"Si": [1.89, 1.89, 1.89, 1.89]}, "by_charge": {"+1": {"nearest_atoms_Å": {"Si": [2.19, 2.19, 2.19, 2.2]}, "guest_off_its_site_Å": 0.0, "largest_move_of_a_host_atom_Å": 0.31, "the_cell's_moment_μB": 0, "highest_filled_orbital": {"eV": -0.29, "percent_on_the_guest": 2}, "lowest_empty_orbital": {"eV": 2.78, "percent_on_the_guest": 7}}}}, "DD-RSH-CAM": {"moments_and_shares": "Hirshfeld's and Voronoi's, in our DFT code", "nearest_atoms_of_the_replaced_atom_Å": {"Si": [1.89, 1.89, 1.89, 1.89]}, "by_charge": {"+1": {"nearest_atoms_Å": {"Si": [2.19, 2.19, 2.19, 2.19]}, "guest_off_its_site_Å": 0.0, "largest_move_of_a_host_atom_Å": 0.31, "the_cell's_moment_μB": 0, "highest_filled_orbital": {"eV": -0.3, "percent_on_the_guest": 2}, "lowest_empty_orbital": {"eV": 3.04, "percent_on_the_guest": 6}}}}}, "structure": {"host": {"relaxed_in": "r²SCAN", "relaxed_by": "our DFT code", "cell": {"a": 4.357}, "sites": [["Si", "4a", 0, 0, 0], ["C", "4c", 0.25, 0.25, 0.25]], "starting_structure": "a measured one from the Crystallography Open Database"}, "defect_in_r²SCAN": {"supercell_vectors_Å": [[0.0, -4.357, 8.713], [8.713, 0.0, 4.357], [-4.357, 8.713, 0.0]], "the_16_nearest_atoms_from_the_guest_by_charge_Å": {"+1": [["Si", 1.26, -1.25, 1.26], ["Si", -1.26, 1.26, 1.26], ["Si", 1.26, 1.26, -1.26], ["Si", -1.26, -1.26, -1.26], ["C", -2.22, -2.22, 0.0], ["C", -2.22, 0.01, 2.22], ["C", 0.01, 2.23, 2.22], ["C", -0.01, -2.22, 2.23], ["C", 2.22, 0.0, -2.22], ["C", 0.0, -2.22, -2.22], ["C", 2.23, 2.22, 0.0], ["C", 2.22, -2.22, -0.01], ["C", 2.23, 0.01, 2.22], ["C", -2.22, 2.23, -0.01], ["C", 0.0, 2.23, -2.23], ["C", -2.23, 0.01, -2.23]]}}}, "notes": {"on all the methods": ["Charges from +1 to −3 were calculated, in a supercell of 72 atoms whose images lie 9.7 Å apart. There, at one mean-value k-point, away from Γ, VASP relaxed 41 defect structures with PBEsol, and then, with r²SCAN, the best at each charge that the defect held. A relaxation stops, often at its first step in the second functional, once it is predicted to gain under 4 meV more in the first or 8 meV in the second (16 after its first step), and that gain is counted. One that runs out of steps may have up to 50 meV left. The size correction (after Kumagai and Oba) uses a static permittivity of 9.9. Of the structures in PBEsol, 20 began from random distortions, at charges of +1, 0 and −1. Where PBEsol left other forms near the best there, the lowest few were relaxed in r²SCAN too. Last, two in PBEsol began from the best structure of a nearby charge. That stage found no clearly lower state that is counted.", "Only the nearest neighbours are listed, so longer bonds may be left out.", "Every value leaves out spin–orbit coupling, which in r²SCAN hardly changes the host's gap. It is strong in the 5d shell of Ir, so any level or spin that involves that shell is less sure.", "The host was relaxed with its symmetry kept. On a coarser k-mesh that both codes took, VASP's gap with the supercell's PAW files differs from our DFT code's in HSE06 by +0.004 eV (+0.2%), and in DD-RSH-CAM by +0.025 eV (+1.0%).", "DD-RSH-CAM's share of exact exchange comes from the electronic permittivity in r²SCAN, and wasn't made self-consistent. Fitted to the screening in the random-phase approximation on r²SCAN's bands, its inverse range is 1.45 Å⁻¹.", "The search can still miss a lower structure. In 91 settled defects of a random sample, twelve further random starting structures at each charge that they held lowered the least energy at some Fermi level by over 0.1 eV in 11, in r²SCAN's first supercell. The median of those falls was 0.4 eV (17% of the gap), and the largest 1.9 eV. Counting unstable charges too, 27 of 424 states fell by over 0.1 eV. This record's values include no such further random structures.", "To scale any error here, 0.1 eV is 4.5% of this crystal's gap in HSE06. The tests and other runs of ours that the methods' notes cite mostly used earlier builds of the programs."], "on r²SCAN": ["Aligned by the mean electrostatic potential, HSE06's valence-band top lies 0.49 eV below r²SCAN's, and its conduction-band bottom 0.01 eV above r²SCAN's, whose gap is 1.72 eV with the supercell's settings. Unless it is said below, a deep level stays put while those edges move, so its depth changes by that edge's shift.", "With r²SCAN, VASP also relaxed the states that are stable or nearly so in a larger supercell, of 144 atoms whose images lie 12.7 Å apart, and corrected them likewise. That changed their energies by −0.05 eV at +1 and +0.04 eV at 0. The results include those changes, while the structures are the first cell's. Any other charge takes the change of the nearest one that was repeated. Counting from the valence-band top, the first cell alone gave (+1/0) shallow, about 0.041 eV from the conduction-band bottom by a hydrogen-like model.", "The level (+1/0) is shallow: no deeper state of its electron was found by a search that began in PBEsol, and a hydrogen-like model with a calculated band mass of 0.29 free-electron masses binds it by roughly 0.041 eV. No negative state was found to be stable in the gap (though the crossing (+1/−1) lies only 0.23 eV inside the conduction band).", "At a charge of +1, it has 4 Si at 2.18 Å, where C had 4 Si at 1.89 Å.", "At a charge of −1 it or the atoms near it can rearrange, but the best such structure that was found misses being stable by 0.51 eV where it comes nearest: it has 4 Si at 2.20 to 2.28 Å, where C had 4 Si at 1.89 Å, and lies 0.5 Å off the site, and one Si atom has moved 0.9 Å away from the defect's site.", "Where Ir has a partly filled d or f shell, its levels are less sure, since r²SCAN misplaces such a shell.", "The supercell's shape and volume were held, and the strain around this Ir reaches its images, so the formation energies may be too high or too low.", "The chemical potentials rest on energies at 0 K in r²SCAN, by our DFT code, of the elements, the host and any competing phases, each relaxed within its symmetry and searched for lower magnetic states in small cells. Those phases were picked from lists of known and predicted crystals by earlier calculations and learned potentials' estimates, so one may have been missed. Unmeasured cells that seem to be only the host with a little of the guest weren't counted."], "on HSE06": ["Our DFT code then relaxed the perfect cell and three of the defect's structures in HSE06, on the same lattice. The perfect cell's atoms hardly moved. The valence-band top is the perfect cell's highest level, moved by HSE06's step from its k-point to the true top, and the gap of 2.2 eV is HSE06's by our DFT code.", "At each structure's end our DFT code searched for a lower electronic state, with the net spin free. The atoms were held in that search, so it can miss a state that is lower only once they have moved. For the states that count it found none more than 0.03 eV lower.", "With r²SCAN, VASP also relaxed the states that are stable or nearly so in a larger supercell, of 144 atoms whose images lie 12.7 Å apart, and corrected them likewise. That changed their energies by −0.05 eV at +1 and +0.04 eV at 0. HSE06 wasn't run in that cell, and its energies at those charges are given the same changes. Any other charge takes the change of the nearest one that was repeated.", "As the Fermi level rises through the gap, the defect's charge goes from +1 to 0. (+1/0) is shallow: no deeper state of its electron was found, and a hydrogen-like model with a calculated band mass of 0.29 free-electron masses binds it by roughly 0.041 eV. No negative state was found to be stable in the gap (though the crossing (+1/−1) lies only 0.13 eV inside the conduction band).", "Counting from the valence-band top, the study from r²SCAN's energies, in the same gap, has (+1/0) shallow, about 0.041 eV from the conduction-band bottom by a hydrogen-like model.", "At a charge of +1, it has 4 Si at 2.19 Å, where C had 4 Si at 1.89 Å.", "At a charge of −1 it can rearrange, but the best such structure that was found misses being stable by 0.29 eV where it comes nearest: it has 4 Si at 2.22 to 2.26 Å, where C had 4 Si at 1.89 Å, and lies 0.5 Å off the site, and one Si atom has moved 0.9 Å away from the defect's site.", "The defect's own relaxation in HSE06 gained 0.01 eV at +1, 0.02 eV at 0 and 0.03 eV at −1.", "Where Ir has a partly filled d or f shell, its levels are less sure, since its starting structures and spins come from semilocal functionals, and a hybrid too can misplace such a shell.", "A shallow level's depth isn't the hybrid's own, since the model takes the mass and permittivity that the study in r²SCAN used."], "on DD-RSH-CAM": ["Our DFT code then relaxed the perfect cell and three of the defect's structures in DD-RSH-CAM, on the same lattice. The perfect cell's atoms hardly moved. The valence-band top is the perfect cell's highest level, moved by DD-RSH-CAM's step from its k-point to the true top, and the gap of 2.4 eV is DD-RSH-CAM's by our DFT code. DD-RSH-CAM's share of exact exchange falls from 100% at short range to 15% at long range, which is the inverse of the crystal's electronic permittivity, and is half way between at 0.3 Å.", "At each structure's end our DFT code searched for a lower electronic state, with the net spin free. The atoms were held in that search, so it can miss a state that is lower only once they have moved. For the states that count it found none more than 0.03 eV lower.", "With r²SCAN, VASP also relaxed the states that are stable or nearly so in a larger supercell, of 144 atoms whose images lie 12.7 Å apart, and corrected them likewise. That changed their energies by −0.05 eV at +1 and +0.04 eV at 0. DD-RSH-CAM wasn't run in that cell, and its energies at those charges are given the same changes. Any other charge takes the change of the nearest one that was repeated.", "As the Fermi level rises through the gap, the defect's charge goes from +1 to 0. (+1/0) is shallow: no deeper state of its electron was found, and a hydrogen-like model with a calculated band mass of 0.29 free-electron masses binds it by roughly 0.041 eV. No negative state was found to be stable in the gap (though the crossing (+1/−1) lies only 0.05 eV inside the conduction band).", "Counting from the valence-band top, the study from r²SCAN's energies, in HSE06's gap of 2.2 eV, has (+1/0) shallow, about 0.041 eV from the conduction-band bottom by a hydrogen-like model.", "At a charge of +1, it has 4 Si at 2.19 Å, where C had 4 Si at 1.89 Å.", "At a charge of −1 it can rearrange, but the best such structure that was found misses being stable by 0.15 eV where it comes nearest: it has 4 Si at 2.21 to 2.26 Å, where C had 4 Si at 1.89 Å, and lies 0.5 Å off the site, and one Si atom has moved 0.9 Å away from the defect's site.", "The defect's own relaxation in DD-RSH-CAM gained 0.01 eV at +1, 0.02 eV at 0 and 0.02 eV at −1.", "Where Ir has a partly filled d or f shell, its levels are less sure, since its starting structures and spins come from semilocal functionals, and a hybrid too can misplace such a shell.", "A shallow level's depth isn't the hybrid's own, since the model takes the mass and permittivity that the study in r²SCAN used."]}, "run_times": ["HSE06 single point, with a search for lower states, in our DFT code (72 atoms): 85 s on 8 vCPUs (AMD EPYC).", "HSE06 relaxation, with a search for lower states, in our DFT code (72 atoms): 34 s on 8 vCPUs (AMD EPYC).", "HSE06 band edges of the host in our DFT code (2 atoms): 5 s on 16 vCPUs (AMD EPYC).", "HSE06 relaxation, with a search for lower states, in our DFT code, 3 runs (72 atoms): 15 to 22 s each on one H200.", "DD-RSH-CAM single point, with a search for lower states, in our DFT code (72 atoms): 107 s on 8 vCPUs (AMD EPYC).", "DD-RSH-CAM relaxation, with a search for lower states, in our DFT code (72 atoms): 48 s on 8 vCPUs (AMD EPYC).", "DD-RSH-CAM band edges of the host in our DFT code (2 atoms): 7 s on 16 vCPUs (AMD EPYC).", "DD-RSH-CAM relaxation, with a search for lower states, in our DFT code, 3 runs (72 atoms): 19 to 28 s each on one H200.", "HSE06 single point of a reference in our DFT code, 2 runs (1 to 4 atoms): 13 to 16 s each on 8 vCPUs (AMD EPYC).", "r²SCAN single point, with a search for lower states, in our DFT code, 2 runs (72 atoms): 24 to 28 s each on 8 vCPUs (AMD EPYC).", "r²SCAN single point of a reference in our DFT code, 2 runs (1 to 4 atoms): 4 to 5 s each on 8 vCPUs (AMD EPYC)."]}